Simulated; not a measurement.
{"formula": "Y5MgAu6", "space_group": "Immm", "property": "Bader charges", "method": {"name": "r²SCAN, with Bader's analysis of the density", "program": "our DFT code", "known_error": "In our tests on over 100 crystals, our DFT code's and VASP's mean charges of an element differed by 0.01 e in the median, and by about 0.3 e at most, in perchlorates, where our DFT code's match a calculation with all the electrons."}, "notes": ["A Bader charge is not an oxidation state: in a salt it's usually smaller, and in an alloy it also counts how the atoms share the space.", "Our own script averages the atoms' charges, and gives any maximum of the density on a bond between two like atoms of a non-metal or metalloid to those atoms.", "Electrons between the atoms, as in an electride, count as an atom's unless the density has a maximum there.", "The values leave out spin–orbit coupling."], "structure": {"cell": {"a": 5.02, "b": 7.097, "c": 15.032}, "sites": [["Y", "2a", 0, 0, 0], ["Y", "4i", 0, 0, 0.3403], ["Y", "4j", 0.5, 0, 0.1704], ["Mg", "2d", 0.5, 0, 0.5], ["Au", "4h", 0, 0.2594, 0.5], ["Au", "8l", 0, 0.2499, 0.1662]], "relaxed_in": "r²SCAN", "starting_structure": "a calculated one from the Alexandria database"}, "values": {"mean_charges_e": {"Y": 1.75, "Mg": 1.52, "Au": -1.71}, "mean_basin_volumes_Å3": {"Y": 15.2, "Mg": 7.3, "Au": 30.7}}, "ground_state": {"method": "r²SCAN", "program": "our DFT code", "energy_above_hull_meV_per_atom": 45, "magnetic_order": "none"}, "run_times": {"this_property": ["Our DFT code, r²SCAN single point with Bader charges (12 atoms, 320 k-points): 35 s on 4 vCPUs (AMD EPYC)."]}}